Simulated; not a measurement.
{"title": "CCl₄ breaking its C–Cl bond, on bare Mo(110)", "sort": "an etchant's dissociation", "process": "chemical etching, by neutral molecules or atoms in a vacuum, with no ions, light or solvent", "equation": "the surface + CCl₄(g) → CCl (on 3 Mo) + 3 Cl (each on 3 Mo)", "notation": "A star marks an atom that is bound to the rest of the solid, a dot a dangling bond, and (g) one molecule or atom in the gas.", "surface": "bare Mo(110).", "molecules": ["CCl₄, carbon tetrachloride"], "series": [{"series": "A molecule breaks one of its bonds on a bare surface (the surface: bare Mo(110))", "what_changes": "the etchant", "here": "CCl₄"}, {"series": "A molecule breaks one of its bonds on a bare surface (the etchant: CCl₄)", "what_changes": "the surface and its site", "here": "bare Mo(110)"}], "method": {"slab": "The slab was cut from the bulk crystal, with 4 atomic layers. The lowest 2 are held at the bulk's places. For this record DFT relaxed all but the 32 held atoms of the slab's 64 (Mo₆₄), in a periodic cell of 10.89 by 10.89 Å at 109° (1.12 nm²) that is 25 Å high.", "dft": "Plane-wave PAW DFT, with a cutoff of 510 eV (around which the plane waves fade out), a 3×3 mesh of k-points centred on Γ, Gaussian smearing of 0.2 eV and a dipole correction. Each gas is one molecule in a box, at the same cutoff. Structures were converged on r²SCAN+rVV10's own forces, to 0.03 eV/Å unless a doubt says otherwise, by our optimiser, in which a learned potential only chooses the next point. Each energy is then a single point with a search for lower electronic states, magnetic ones included. The values in rev-vdW-DF2 and RPBE are such single points on r²SCAN+rVV10's structures, and not those methods' own minima or saddles. RPBE has no dispersion term, so can put a state that dispersion binds, as it does a large adsorbed molecule, far too high.", "search": "Paths were searched with the potential PET-MAD (PET-MAD-S 1.6, learned from r²SCAN without spin), with D3(BJ) added. From 3 choices of reacting atoms it relaxed 80 poses with the bonds half made, tried to climb from 0 of them to saddles, and drove the bonds from 10 other starts, and found 9 paths, repeats included. The choices were of these sorts: with only Cl drawn to Mo; with Cl drawn to Mo and C to Mo. One of the lowest paths was then tried in DFT. A lower path, or another reaction altogether, may exist. Any barrier between the gas and the path's start wasn't searched for in DFT. Beside those counts, a second search from 22 new starts, with another learned potential, offered DFT no further path. The lowest product was sought from poses of the whole gas, and then by 1033 relaxations in another learned potential, with the fragments set down at random sites or as in like cases' products. DFT relaxed 4 of the forms that those searches gave. The times that are listed leave out those searches' runs on the potentials.", "zero_point_terms": "They are harmonic, from the vibrations of 6 atoms at and around the reacting bonds, with all the others held."}, "known_errors": ["This sort of step hasn't been checked against measurements. Where 17 saddles from the same search were set against experiments, mostly for small molecules on silicon and metals, r²SCAN+rVV10's energy from the gas was off by 0.38 eV on average (70% of their mean size), and too low in 16. In a related check of 14 measured bonds of H, O, Cl and I atoms to metals, r²SCAN+rVV10 overbound by a mean 12% (28% in the four with a halogen), where RPBE erred by 5%.", "In a random 44 steps with a whole barrier, a harder search from another seed moved that by a mean 0.04 eV (3%), and lowered no highest saddle by over 0.05 eV, but in two it found only a barrier 0.3 or 0.5 eV (5 or 48%) higher. Of eight with a partial or stray path, it lowered one by 1.05 eV (75% of those barriers' mean). Of 11 with no barrier, it gave a saddle in one. ", "Energies are electronic ones, extrapolated to no smearing, with no zero-point, thermal or entropy terms and no spin–orbit coupling. They hold for this slab and coverage, and the slab's size wasn't varied for this case."], "doubts": ["Some of these results are doubtful; see the notes after them."], "reacting_bonds": {"mechanism_searched": "One C–Cl bond parts. The halves were drawn towards open atoms of the surface, but are free to end anywhere, or to part further.", "site_and_mechanism": "with only Cl drawn to Mo", "bonds_to_break": ["Cl66–C65"], "pairs_that_the_search_drew_together": ["Mo49–Cl66"]}, "outcome": "No barrier was found along this path. DFT followed it downhill to the reacted state. It starts 0.27 eV below the reactants apart, with the gas's nearest atom 4.0 Å from one of the surface's. The lowest product found with the same fragments as the path's end is CCl (on 4 Mo) + 3 Cl (each on 3 Mo). A separate search gave no usable product with just one of the gas's bonds parted.", "values": [{"quantity": "barrier from the path's start to its end", "definition": "No saddle was found, in r²SCAN+rVV10. The other methods didn't test that.", "eV": {"r²SCAN+rVV10": 0.0}}, {"quantity": "reaction energy", "definition": "The energy of the path's end less that of the reactants apart. It's negative where the step releases energy. The product is the minimum in which this path ends, and may not be the lowest.", "eV": {"r²SCAN+rVV10": -9.67, "rev-vdW-DF2": -8.84, "RPBE": -7.13}, "agreement": "The slab's 2 methods with dispersion agree on the sign, and span 0.83 eV, or 9% of r²SCAN+rVV10's value. RPBE, without dispersion, has the same sign as r²SCAN+rVV10.", "zero_point_term_to_add_eV": {"r²SCAN+rVV10": -0.02}}, {"quantity": "reaction energy to the lowest product found", "definition": "The energy of splitting into the same fragments, to the lowest product of a separate search over sites and conformers, which a learned potential proposed and DFT relaxed. No path to that product was calculated. This case's series take this value. In it C65 is bonded to Cl67, Mo58, Mo53, Mo57 and Mo54; Cl66 is bonded to Mo55, Mo59 and Mo54; Cl68 is bonded to Mo62, Mo61 and Mo50; Cl69 is bonded to Mo60, Mo56 and Mo57.", "eV": {"r²SCAN+rVV10": -10.18, "rev-vdW-DF2": -9.38, "RPBE": -7.71}, "agreement": "The slab's 2 methods with dispersion agree on the sign, and span 0.80 eV, or 8% of r²SCAN+rVV10's value. RPBE, without dispersion, has the same sign as r²SCAN+rVV10."}], "states": {"about": "All of these are r²SCAN+rVV10's, unless a key names another method. An atom's number is its place in the cell, and a bonded neighbour is any atom within about 1.3 times the sum of the covalent radii, which at a saddle can be a mere contact. Energies count from the surface before the step, with any arriving gas far away. Where a molecule has no bound empty level, its LUMO is a state of its box. A d band's centre is taken from 10 eV below the Fermi level to 5 eV above. The dipole is the whole cell's, and is positive where its positive end is on top.", "in_order": [{"state": "the surface before the step", "is": "a minimum", "bonded_neighbours_Å": {"Mo49": "10 Mo at 2.65 to 3.15"}, "bader_charges_e": {"Mo49": -0.07}, "work_function_eV": 4.74, "d_band_centres_from_the_fermi_level_eV": {"Mo49": -0.34}, "dipole_e_Å": 0.08}, {"state": "the arriving gas", "is": "a molecule of CCl₄", "lengths_Å": {"Cl66–C65": 1.77}, "bonded_neighbours_Å": {"C65": "Cl67 1.77, Cl68 1.77, Cl66 1.77, Cl69 1.77", "Cl66": "C65 1.77"}, "bader_charges_e": {"C65": 0.54, "Cl66": -0.13}, "homo_lumo_gap_eV": {"r²SCAN+rVV10": 5.31}}, {"state": "the path's start", "is": "no minimum, but the point from which DFT's free relaxation began, as the potential's search placed it", "energy_eV": -0.27, "lengths_Å": {"Cl66–C65": 1.78, "Mo49–Cl66": 4.03}}, {"state": "the path's end", "is": "a minimum", "energy_eV": -9.67, "lengths_Å": {"Cl66–C65": 3.4, "Mo49–Cl66": 2.57}, "bonded_neighbours_Å": {"Mo49": "C65 2.07, Cl66 2.57, 10 Mo at 2.69 to 3.18", "C65": "Cl69 1.74, Mo49 2.07, Mo53 2.10, Mo52 2.12", "Cl66": "Mo50 2.53, Mo61 2.54, Mo49 2.57"}, "bader_charges_e": {"Mo49": 0.51, "C65": -0.74, "Cl66": -0.62, "sum over the atoms from the gas": -2.84}, "work_function_eV": 4.72, "dipole_e_Å": 0.06, "other_bonds_since_the_reactants": "Mo49–C65, Mo50–Cl66, Mo51–Cl68, Mo52–C65, Mo52–Cl68, Mo53–C65, Mo53–Cl67, Mo54–Cl67 and 3 more formed, and C65–Cl67 and C65–Cl68 parted"}]}, "structures": {"about": "Positions in Å of the reacting groups and the atoms that hold them, with the vacuum along +z. The minima and saddles are r²SCAN+rVV10's. The slab is periodic in its plane, so two bonded atoms may be printed a cell apart.", "the path's start": "Mo49 3.63 5.14 12.59; Mo50 2.72 7.70 12.59; Mo51 5.44 0.00 12.59; Mo52 4.54 2.57 12.59; Mo53 6.36 5.13 12.59; Mo54 5.45 7.70 12.59; Mo56 7.26 2.56 12.59; Mo58 8.17 7.70 12.59; Mo61 0.91 5.13 12.59; C65 5.28 5.60 17.88; Cl66 4.16 5.12 16.59; Cl67 6.28 6.95 17.31; Cl68 6.32 4.24 18.30; Cl69 4.36 6.11 19.31", "the path's end": "Mo49 3.58 5.14 12.66; Mo50 2.72 7.74 12.61; Mo51 5.47 -0.04 12.59; Mo52 4.53 2.62 12.73; Mo53 6.36 5.12 12.70; Mo54 5.39 7.76 12.61; Mo56 7.38 2.53 12.60; Mo58 8.22 7.66 12.60; Mo61 0.87 5.13 12.61; C65 4.92 4.29 13.98; Cl66 2.15 6.19 14.53; Cl67 6.76 6.93 14.52; Cl68 6.03 1.43 14.51; Cl69 4.96 4.29 15.72"}, "notes_on_the_results": {"doubts": ["By the path's end, C65–Cl67 and C65–Cl68 parted too. The search didn't ask for that, and the energies include it."]}, "run_times": ["search for the step's paths with the learned potential PET-MAD and D3(BJ) (69 atoms): 647 s on 16 vCPUs (AMD EPYC).", "starts for a second search with the learned potential PET-MAD and D3(BJ) (69 atoms): 182 s on 8 vCPUs (Intel Xeon).", "searches for saddles and their ends with a learned potential, and not DFT (69 atoms): 26 s on one shared H100.", "r²SCAN+rVV10 relaxation, with the learned potential PET-MAD choosing the steps, 6 runs (64 to 69 atoms): 158 to 2,368 s each on 16 vCPUs (AMD EPYC, AMD EPYC 9755, Intel Xeon 6975P-C).", "r²SCAN+rVV10 single point, with a search for lower electronic states, 8 runs (64 to 69 atoms): 570 to 1,281 s each on 16 vCPUs (AMD EPYC, AMD EPYC 9755).", "r²SCAN+rVV10 relaxation of a molecule in the DFT code, with the learned potential PET-MAD choosing the steps (5 atoms): 13 s on 8 vCPUs (AMD EPYC).", "r²SCAN+rVV10 single point of a molecule in the DFT code, with a search for lower electronic states (5 atoms): 16 s on 8 vCPUs (AMD EPYC).", "r²SCAN+rVV10 search for saddles and their ends in the DFT code, with the learned potential PET-MAD choosing the steps (69 atoms): 1,541 s on 16 vCPUs (AMD EPYC).", "rev-vdW-DF2 single point, with a search for lower electronic states, 3 runs (64 to 69 atoms): 383 to 768 s each on 16 vCPUs (AMD EPYC, AMD EPYC 9755).", "RPBE single point, with a search for lower electronic states, 3 runs (64 to 69 atoms): 383 to 649 s each on 16 vCPUs (AMD EPYC, AMD EPYC 9755).", "rev-vdW-DF2 single point of a molecule in the DFT code, with a search for lower electronic states (5 atoms): 15 s on 8 vCPUs (AMD EPYC).", "RPBE single point of a molecule in the DFT code, with a search for lower electronic states (5 atoms): 16 s on 8 vCPUs (Intel Xeon).", "r²SCAN+rVV10 force constants by finite differences in the DFT code, 2 runs (64 to 69 atoms): 223 to 1,696 s each on 16 vCPUs (AMD EPYC).", "r²SCAN+rVV10 force constants by finite differences in the DFT code (5 atoms): 65 s on 8 vCPUs (AMD EPYC)."]}